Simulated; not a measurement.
{"formula": "Fe3Al", "space_group": "Fm-3m", "property": "the elastic constants, and the bulk, shear and Young's moduli", "method": {"name": "small strains, starting from the crystal as relaxed in LDA", "program": "our DFT code", "run_in": "LDA", "as_run": ["Our DFT code strained the relaxed crystal, in LDA."], "in_general": "The cell is strained slightly along each independent direction, its atoms are relaxed, and the elastic constants are read from the stresses, in the ground state's own method and magnetic order. The moduli are Hill's means for a dense polycrystal at 0 K. They say how a perfect crystal gives at first, and nothing of when it yields or breaks. Our DFT code, VASP or ABINIT gives the forces and stresses, and our own scripts fit the constants to them. Outside our DFT code they also relax the atoms, and they correct VASP's stress for its cutoff."}, "notes": ["Our DFT code strained the relaxed crystal, in LDA."], "structure": {"cell": {"a": 5.541}, "sites": [["Fe", "4a", 0, 0, 0], ["Fe", "8c", 0.25, 0.25, 0.25], ["Al", "4b", 0.5, 0.5, 0.5]], "relaxed_in": "LDA", "starting_structure": "a calculated one from the Materials Project"}, "values": {"bulk_modulus_in_GPa": 235, "shear_modulus_in_GPa": 118, "Young's_modulus_in_GPa": 303}, "notes_on_the_results": {"notes": ["Elastic constants in GPa (atoms relaxed under strains of about 2%, averaged over magnetic domains): C₁₁ = 323, C₁₂ = 191, C₄₄ = 174.", "A polycrystal, by Hill's mean: bulk modulus 235 GPa, shear modulus 118 GPa, Young's modulus 303 GPa, Poisson's ratio 0.28."]}, "run_times": {"this_calculation": ["Our DFT code, LDA relaxation in a fixed cell for the elastic constants, 5 runs (8 atoms, 17×17×17 k-mesh, spin-polarised, 3 steps): 44 s to 2.5 min each on 16 vCPUs, summing to 9.4 min."]}}